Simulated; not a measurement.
{"material": "amorphous Ti₀.₈Al₀.₂O₁.₉ on GaN", "family": "amorphous insulators on GaN and silicon carbide", "design": {"channel": "GaN", "host": "Ti", "guest": "Al", "share": 0.2, "nitrogen": 0}, "what": "one cell of amorphous Ti₀.₈Al₀.₂O₁.₉", "formula": "Al8Ti32O76", "method": "Quenched from the melt with the learned potential PET-MAD, which also gave the vibrations, and relaxed with its cell in r²SCAN (our DFT code). The gap with vibrations is from one snapshot, so its difference from the gap at rest is noisy. A gap is at Γ. It passes over one filled level for every 20 anions, and up to as many empty ones that are spread over fewer than ten atoms. The number of empty levels that are passed over is 1 in r²SCAN, 1 in HSE06, and in dielectric-dependent PBE0 1 at rest and 2 in the snapshot. So those four gaps may not all end on the same level. With 1 empty level passed over in each, and the same filled ones, the gaps would be 3.49, 4.73, 5.33 and 4.98 eV. Our DFT code is version 0.2.0, and VASP is version 6.6.1, in our patched build r10. PET-MAD gives forces in two ways, as the gradient of its energy and by a quicker direct prediction, which needn't agree with it. This cell was quenched with the gradient, and the glasses in the method's own check against measurements with the direct forces. The optical permittivity is from r²SCAN in VASP.", "check_against_measurements": {"summary": "Barriers for holes were compared with 18 photoemission values from three groups, mostly of simple oxides on GaN. A change of insulator within one group's values was 0.63 eV off, against 1.03 eV for predicting no change, but among the metal oxides alone it was hardly better than predicting no change. Barriers for electrons failed the same check (1.6 eV off, no better than no change), and oxynitrides, the interface's own dipole and the other properties are unchecked.", "properties": {"barrier for holes": {"bar": "missed, with an error in a change of 0.63 eV, where 0.5 was allowed and predicting no change gives 1.03", "least_change_taken_as_resolved": "0.65 eV"}}, "failed": {"barrier for electrons": "an error in a change of 1.63 eV, against a bar of 0.50 and 1.60 for predicting no change"}}, "known_limit": "Against 12 measured cases on GaN and SiC, ten of this method's conduction edges were within about 0.8 eV, as often high as low. MgO's was about 3 eV too low, and that of an oxide of Al and Ti 1.5 eV too high. So a change in the barrier for electrons between insulators was no better than predicting none.", "caveats": ["By our own rule, a cell is partly crystallised if its cations' strongest Bragg peak is over half a perfect crystal's. Glassy ones have 0.15 to 0.4 of it, and some lie between.", "The hybrid's gaps of these glasses can miss those of real films by about 2 eV either way. Silica's is 9.9 eV against a measured 8.9 (Afanas'ev and Stesmans, 2000), and MgO's barriers on GaN are 2.3 eV for holes and 0.1 for electrons, against a measured 1.2 and 2.8 (Supardan and colleagues, 2019)."], "quench_ps": 14.4, "partly_crystallised": false, "density_g_cm3": 3.251, "optical_permittivity_zz": 4.279, "gap_ev": {"r2scan": 3.494, "hse06": 4.726, "dielectric_dependent_pbe0": 5.334, "dielectric_dependent_pbe0_with_vibrations": 5.065}, "cations": {"Al": {"anions_around": 4.5, "median_bond_angstrom": 1.777}, "Ti": {"anions_around": 5.156, "median_bond_angstrom": 1.915}}, "largest_force_left_ev_angstrom": 0.048, "structure_from_learned_potential": {"lattice_angstrom": [[11.544, 0.0, 0.0], [0.0, 11.544, 0.0], [0.0, 0.0, 11.544]], "sites_fractional": [["Al", 0.0987, 0.4272, 0.9202], ["O", 0.0365, 0.2463, 0.2553], ["O", 0.9635, 0.3794, 0.8266], ["O", 0.9768, 0.681, 0.6663], ["O", 0.5532, 0.3269, 0.7121], ["O", 0.548, 0.0948, 0.6478], ["Ti", 0.96, 0.3677, 0.195], ["Al", 0.8921, 0.6435, 0.2995], ["O", 0.9946, 0.1554, 0.7257], ["Ti", 0.0235, 0.8727, 0.3625], ["O", 0.8392, 0.0, 0.5748], ["O", 0.1468, 0.4659, 0.4345], ["Ti", 0.3591, 0.4237, 0.0583], ["Ti", 0.8892, 0.8846, 0.0731], ["O", 0.6443, 0.853, 0.4463], ["O", 0.3403, 0.058, 0.5488], ["O", 0.8264, 0.5089, 0.9221], ["Ti", 0.1119, 0.1236, 0.3293], ["O", 0.9148, 0.269, 0.5292], ["O", 0.7456, 0.7039, 0.5865], ["Ti", 0.3482, 0.6284, 0.2465], ["Al", 0.7, 0.039, 0.6478], ["O", 0.2499, 0.9623, 0.0959], ["O", 0.8321, 0.3532, 0.3335], ["Al", 0.4839, 0.3733, 0.3189], ["Ti", 0.0895, 0.8065, 0.6707], ["O", 0.4026, 0.324, 0.2018], ["O", 0.9666, 0.03, 0.3663], ["O", 0.2261, 0.8479, 0.5869], ["O", 0.7181, 0.1727, 0.5561], ["O", 0.2487, 0.1371, 0.2633], ["O", 0.4982, 0.7231, 0.7125], ["O", 0.9792, 0.5169, 0.2457], ["O", 0.3308, 0.594, 0.601], ["Ti", 0.0085, 0.0556, 0.8453], ["Ti", 0.6622, 0.7509, 0.7208], ["O", 0.4539, 0.076, 0.1488], ["O", 0.7508, 0.6278, 0.2483], ["O", 0.7016, 0.2774, 0.9197], ["Ti", 0.1274, 0.5684, 0.3177], ["Ti", 0.9871, 0.3055, 0.6764], ["O", 0.901, 0.4586, 0.6441], ["Ti", 0.5448, 0.2866, 0.8594], ["O", 0.6471, 0.5908, 0.0462], ["O", 0.2762, 0.1572, 0.7224], ["O", 0.0262, 0.8828, 0.1664], ["Ti", 0.8539, 0.3516, 0.9572], ["Al", 0.1646, 0.8362, 0.1148], ["O", 0.468, 0.8654, 0.0351], ["O", 0.0641, 0.5658, 0.8529], ["Al", 0.7196, 0.3225, 0.234], ["Ti", 0.4725, 0.8024, 0.8911], ["Ti", 0.8568, 0.1096, 0.4753], ["Ti", 0.3008, 0.9323, 0.4683], ["O", 0.436, 0.5412, 0.1337], ["Ti", 0.8412, 0.4147, 0.4885], ["O", 0.4174, 0.8141, 0.5101], ["O", 0.3328, 0.3417, 0.534], ["Ti", 0.2089, 0.6537, 0.9025], ["Ti", 0.8847, 0.7134, 0.5326], ["Ti", 0.7693, 0.1151, 0.9215], ["O", 0.7454, 0.0596, 0.3703], ["Ti", 0.4145, 0.0601, 0.7157], ["O", 0.224, 0.529, 0.2019], ["O", 0.2348, 0.4979, 0.9749], ["O", 0.6121, 0.428, 0.2508], ["O", 0.1305, 0.3322, 0.6352], ["O", 0.6477, 0.0472, 0.9999], ["O", 0.7842, 0.9521, 0.1688], ["O", 0.7948, 0.6655, 0.797], ["O", 0.0127, 0.3873, 0.0431], ["O", 0.815, 0.3499, 0.1176], ["O", 0.4096, 0.4946, 0.371], ["O", 0.1425, 0.0846, 0.9144], ["O", 0.0395, 0.7104, 0.3092], ["O", 0.3891, 0.9231, 0.3272], ["Ti", 0.3529, 0.7382, 0.648], ["O", 0.29, 0.7654, 0.1803], ["O", 0.258, 0.6472, 0.382], ["Ti", 0.3832, 0.9215, 0.1548], ["Ti", 0.2381, 0.2276, 0.5806], ["O", 0.1376, 0.752, 0.9931], ["O", 0.8571, 0.7983, 0.3659], ["O", 0.2092, 0.7226, 0.7513], ["O", 0.5908, 0.9132, 0.2483], ["O", 0.1661, 0.9414, 0.3704], ["O", 0.012, 0.8324, 0.519], ["O", 0.1793, 0.3163, 0.8548], ["O", 0.5076, 0.6921, 0.2819], ["O", 0.9081, 0.1956, 0.9421], ["O", 0.842, 0.746, 0.0319], ["O", 0.6965, 0.4028, 0.5291], ["O", 0.6684, 0.8973, 0.6985], ["O", 0.3647, 0.6922, 0.9114], ["Ti", 0.2557, 0.1939, 0.889], ["Ti", 0.6142, 0.5851, 0.1913], ["O", 0.0438, 0.9186, 0.7636], ["O", 0.4398, 0.1628, 0.8554], ["O", 0.7545, 0.0986, 0.7762], ["O", 0.4656, 0.3909, 0.9478], ["Ti", 0.2973, 0.4925, 0.4839], ["O", 0.6593, 0.1902, 0.1976], ["Ti", 0.7381, 0.9127, 0.3298], ["Ti", 0.5126, 0.8242, 0.3737], ["Ti", 0.5999, 0.2735, 0.5619], ["Al", 0.7469, 0.6551, 0.9482], ["O", 0.5303, 0.2751, 0.4241], ["O", 0.4081, 0.9189, 0.7847], ["O", 0.1386, 0.167, 0.4736], ["O", 0.8884, 0.5778, 0.4447], ["Al", 0.3483, 0.1875, 0.1642], ["O", 0.2961, 0.2515, 0.036], ["O", 0.8903, 0.9814, 0.9443], ["Ti", 0.9168, 0.5522, 0.779], ["Ti", 0.6195, 0.051, 0.1508], ["O", 0.6267, 0.7542, 0.8891]]}, "structure_after_r2scan": {"lattice_angstrom": [[11.603, 0.2, -0.067], [0.2, 11.131, 0.005], [-0.067, 0.005, 11.723]], "sites_fractional": [["Al", 0.0938, 0.4304, 0.9223], ["O", 0.0351, 0.2387, 0.2493], ["O", 0.9646, 0.3813, 0.8269], ["O", 0.9736, 0.6824, 0.6635], ["O", 0.5517, 0.3423, 0.7128], ["O", 0.5508, 0.1074, 0.6486], ["Ti", 0.9567, 0.3635, 0.1904], ["Al", 0.8907, 0.6434, 0.3029], ["O", 0.9964, 0.155, 0.7233], ["Ti", 0.0271, 0.8709, 0.3642], ["O", 0.8315, 0.9848, 0.5651], ["O", 0.1547, 0.4505, 0.4252], ["Ti", 0.357, 0.4266, 0.0618], ["Ti", 0.8906, 0.8841, 0.0786], ["O", 0.6454, 0.8712, 0.4497], ["O", 0.3458, 0.059, 0.5532], ["O", 0.8182, 0.5088, 0.9156], ["Ti", 0.1178, 0.1213, 0.3336], ["O", 0.9174, 0.2699, 0.5289], ["O", 0.7425, 0.7008, 0.5894], ["Ti", 0.3491, 0.6268, 0.2515], ["Al", 0.7006, 0.0372, 0.6452], ["O", 0.2513, 0.9727, 0.1001], ["O", 0.8305, 0.3495, 0.3315], ["Al", 0.4899, 0.3665, 0.3157], ["Ti", 0.09, 0.8035, 0.6677], ["O", 0.4065, 0.3219, 0.1997], ["O", 0.9681, 0.0324, 0.3726], ["O", 0.2277, 0.8497, 0.5871], ["O", 0.724, 0.1782, 0.5666], ["O", 0.253, 0.1446, 0.2718], ["O", 0.4959, 0.7145, 0.7146], ["O", 0.9787, 0.5131, 0.2475], ["O", 0.3316, 0.5877, 0.597], ["Ti", 0.0071, 0.057, 0.8463], ["Ti", 0.6581, 0.7469, 0.7217], ["O", 0.4526, 0.0727, 0.146], ["O", 0.7494, 0.6284, 0.2535], ["O", 0.7002, 0.2746, 0.9143], ["Ti", 0.1301, 0.5599, 0.3132], ["Ti", 0.9881, 0.3101, 0.6749], ["O", 0.8929, 0.4614, 0.6452], ["Ti", 0.5431, 0.2959, 0.8567], ["O", 0.6493, 0.5944, 0.0507], ["O", 0.2756, 0.1535, 0.7257], ["O", 0.0279, 0.8876, 0.1695], ["Ti", 0.8527, 0.3496, 0.9551], ["Al", 0.1646, 0.8459, 0.1135], ["O", 0.4689, 0.8579, 0.0414], ["O", 0.0579, 0.5747, 0.8559], ["Al", 0.7226, 0.3134, 0.2309], ["Ti", 0.4691, 0.8002, 0.8954], ["Ti", 0.8572, 0.1098, 0.4787], ["Ti", 0.3038, 0.9319, 0.4713], ["O", 0.4367, 0.545, 0.1359], ["Ti", 0.8355, 0.4159, 0.4846], ["O", 0.4205, 0.81, 0.5099], ["O", 0.3402, 0.3336, 0.5378], ["Ti", 0.2069, 0.6578, 0.9027], ["Ti", 0.879, 0.7206, 0.5335], ["Ti", 0.7678, 0.1061, 0.9166], ["O", 0.7484, 0.0803, 0.368], ["Ti", 0.4194, 0.0639, 0.7166], ["O", 0.2299, 0.5215, 0.2008], ["O", 0.2281, 0.5018, 0.9783], ["O", 0.6137, 0.4238, 0.2497], ["O", 0.1309, 0.3381, 0.6357], ["O", 0.6468, 0.0351, 0.9875], ["O", 0.7825, 0.9564, 0.1704], ["O", 0.7985, 0.6802, 0.8018], ["O", 0.0076, 0.3872, 0.0404], ["O", 0.8137, 0.3429, 0.1143], ["O", 0.412, 0.4903, 0.3704], ["O", 0.1427, 0.083, 0.9119], ["O", 0.0366, 0.7071, 0.309], ["O", 0.3917, 0.9274, 0.3301], ["Ti", 0.353, 0.7338, 0.6478], ["O", 0.2859, 0.7674, 0.1829], ["O", 0.2526, 0.6455, 0.3807], ["Ti", 0.3829, 0.9172, 0.1583], ["Ti", 0.2387, 0.2259, 0.5835], ["O", 0.1393, 0.7676, 0.9886], ["O", 0.8561, 0.8027, 0.3676], ["O", 0.2108, 0.7172, 0.7484], ["O", 0.595, 0.9132, 0.2498], ["O", 0.1694, 0.9398, 0.3694], ["O", 0.0176, 0.8285, 0.5161], ["O", 0.1811, 0.3208, 0.8536], ["O", 0.5051, 0.6938, 0.2852], ["O", 0.9082, 0.1901, 0.934], ["O", 0.8424, 0.7422, 0.038], ["O", 0.6923, 0.4087, 0.5249], ["O", 0.654, 0.8974, 0.6959], ["O", 0.3629, 0.6889, 0.9121], ["Ti", 0.2568, 0.1925, 0.8901], ["Ti", 0.6155, 0.5867, 0.1927], ["O", 0.0399, 0.9152, 0.7611], ["O", 0.4419, 0.1691, 0.8529], ["O", 0.7665, 0.0823, 0.7736], ["O", 0.4611, 0.3977, 0.9493], ["Ti", 0.3002, 0.4859, 0.4798], ["O", 0.6566, 0.1849, 0.1831], ["Ti", 0.7384, 0.9253, 0.3329], ["Ti", 0.5174, 0.8288, 0.3772], ["Ti", 0.597, 0.277, 0.5651], ["Al", 0.7459, 0.6579, 0.9506], ["O", 0.5366, 0.2688, 0.4243], ["O", 0.4088, 0.9213, 0.7902], ["O", 0.1404, 0.1654, 0.4767], ["O", 0.8883, 0.5798, 0.4467], ["Al", 0.3443, 0.1862, 0.1647], ["O", 0.2928, 0.2528, 0.0371], ["O", 0.8951, 0.9753, 0.9489], ["Ti", 0.9145, 0.5575, 0.7778], ["Ti", 0.6171, 0.0427, 0.1372], ["O", 0.6225, 0.751, 0.8891]]}, "run_times": ["r²SCAN and HSE06 on the channel's crystal in our DFT code (4 atoms): 11 s on 16 vCPUs (Intel Xeon).", "melt and quench of the insulator on the channel with PET-MAD, 10 runs (293 atoms): 1,345 to 2,714 s each on 16 vCPUs (AMD EPYC, Intel Xeon).", "r²SCAN relaxation of the stack in our DFT code, 10 runs (383 atoms): 422 to 1,247 s each on 16 vCPUs (AMD EPYC, Intel Xeon).", "melt, quench and vibrations of the glass with PET-MAD, on its energy's gradient, 6 runs (116 atoms): 3,878 to 4,154 s each on 4 vCPUs (AMD EPYC).", "r²SCAN relaxation of the glass in our DFT code, 6 runs (116 atoms): 166 to 371 s each on 16 vCPUs (AMD EPYC).", "levels of the glass in our DFT code, once with HSE06 and twice with dielectric-dependent PBE0, 6 runs (116 atoms): 384 to 989 s each on 16 vCPUs (AMD EPYC, Intel Xeon)."]}